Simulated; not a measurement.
{"formula": "Sc2Rh3Ir3", "space_group": "Pmmm", "property": "Bader charges", "method": {"name": "r²SCAN, with Bader's analysis of the density", "program": "our DFT code", "known_error": "In our tests on over 100 crystals, our DFT code's and VASP's mean charges of an element differed by 0.01 e in the median, and by about 0.3 e at most, in perchlorates, where our DFT code's match a calculation with all the electrons."}, "notes": ["Sites are numbered by element in the order of the structure's list, and are given only where an element's atoms differ by 0.05 e or more.", "A Bader charge is not an oxidation state: in a salt it's usually smaller, and in an alloy it also counts how the atoms share the space.", "Our own script averages the atoms' charges, and gives any maximum of the density on a bond between two like atoms of a non-metal or metalloid to those atoms.", "Electrons between the atoms, as in an electride, count as an atom's unless the density has a maximum there.", "The values leave out spin–orbit coupling."], "structure": {"cell": {"a": 3.9, "b": 3.937, "c": 7.771}, "sites": [["Sc", "2q", 0, 0, 0.2487], ["Rh", "1b", 0.5, 0, 0], ["Rh", "1d", 0.5, 0, 0.5], ["Rh", "1e", 0, 0.5, 0], ["Ir", "1g", 0, 0.5, 0.5], ["Ir", "2t", 0.5, 0.5, 0.2509]], "relaxed_in": "r²SCAN", "starting_structure": "a calculated one from the Alexandria database"}, "values": {"mean_charges_e": {"Sc": 1.63, "Rh": -0.41, "Ir": -0.68}, "charges_of_unlike_sites_e": {"Rh1": -0.44, "Rh2": -0.33, "Rh3": -0.44, "Ir1": -0.63, "Ir2": -0.7}, "mean_basin_volumes_Å3": {"Sc": 8.9, "Rh": 15.9, "Ir": 18.0}}, "ground_state": {"method": "r²SCAN", "program": "our DFT code", "energy_above_hull_meV_per_atom": 6, "magnetic_order": "none"}, "run_times": {"this_property": ["Our DFT code, r²SCAN single point with Bader charges (8 atoms, 800 k-points): 30 s on 4 vCPUs (AMD EPYC)."]}}